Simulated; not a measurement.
{"formula": "Sr2GaTaO6", "space_group": "I4/m", "property": "Seebeck coefficient against doping and temperature", "of": {"carriers": "holes"}, "method": {"name": "Boltzmann equation at a constant relaxation time, on r²SCAN's bands with spin–orbit coupling", "program": "The DFT code and BoltzTraP2 26.3.1"}, "notes": ["BoltzTraP2 interpolated the bands from 189 k-points that symmetry leaves distinct, and misses further points near the edges by about 1 meV.", "Each mass is that of one parabolic band with as many holes and the same conductivity or Seebeck coefficient.", "The values without an axis are for grains of all orientations side by side.", "While one sign of carrier conducts, the coefficient depends on how the relaxation time changes with energy, and not on its length. The second set of values has scattering in proportion to the density of states, which in doped crystals missed measurements by more, nearly always falling short, and sometimes had the wrong sign.", "Doping only moves the Fermi level in the static crystal's bands, which is crude at 10²¹ per cm³. Phonon drag and polarons are left out, and whether the crystal can be so doped or so heated isn't calculated.", "The remaining notes are on the crystal's structure and ground state.", "In a wide-gap oxide of Ti, V, Nb, Ta, Mo or W, the gap in r²SCAN is typically 0 to 15% below the measured edge of absorption, by our tests.", "With spin–orbit coupling a gap in r²SCAN is usually too narrow, so it needn't be nearer the real one than the gap without."], "caution": "Some of these results are doubtful; see the notes after them.", "values": {"net_doping_per_cm3": [1e+18, 1e+19, 1e+20, 1e+21], "seebeck_coefficient_microvolt_per_K": {"300 K": [724, 525, 328, 142], "600 K": [800, 602, 404, 210], "900 K": [841, 642, 444, 248]}, "seebeck_coefficient_with_scattering_by_density_of_states_microvolt_per_K": {"300 K": [674, 476, 283, 110], "600 K": [762, 564, 367, 177], "900 K": [806, 608, 409, 214]}, "seebeck_coefficient_by_axis_microvolt_per_K": {"a": {"300 K": [732, 533, 337, 154], "600 K": [814, 616, 418, 224], "900 K": [853, 654, 456, 259]}, "c": {"300 K": [717, 519, 321, 132], "600 K": [786, 588, 390, 195], "900 K": [827, 629, 431, 235]}}, "conductivity_over_relaxation_time_1e18_per_ohm_m_s": {"300 K": [0.015, 0.15, 1.5, 15], "600 K": [0.014, 0.14, 1.4, 13], "900 K": [0.012, 0.12, 1.2, 12]}, "conductivity_over_relaxation_time_by_axis_1e18_per_ohm_m_s": {"a": {"300 K": [0.01, 0.1, 1.0, 10], "600 K": [0.01, 0.1, 1.0, 10], "900 K": [0.0098, 0.098, 0.98, 9.7]}, "c": {"300 K": [0.025, 0.25, 2.5, 23], "600 K": [0.021, 0.21, 2.1, 19], "900 K": [0.017, 0.17, 1.7, 16]}}, "fermi_level_below_the_valence_band_top_eV": {"300 K": [-0.15, -0.09, -0.03, 0.05], "600 K": [-0.36, -0.24, -0.12, 0.02], "900 K": [-0.58, -0.41, -0.23, -0.04]}, "conductivity_mass_in_electron_masses": {"300 K": [1.9, 1.9, 1.9, 1.9], "600 K": [2.1, 2.1, 2.1, 2.1], "900 K": [2.3, 2.3, 2.3, 2.4]}, "seebeck_mass_in_electron_masses": {"300 K": [5.9, 5.9, 5.9, 5.7], "600 K": [5.4, 5.4, 5.4, 5.2], "900 K": [4.9, 4.9, 4.9, 4.8]}, "highest_power_factor_over_relaxation_time_1e10_W_per_m_K2_s": {"300 K": 30, "600 K": 59, "900 K": 74}, "doping_at_that_power_factor_per_cm3": {"300 K": 9e+20, "600 K": 1e+21, "900 K": 1e+21}, "seebeck_coefficient_at_that_power_factor_microvolt_per_K": {"300 K": 154, "600 K": 210, "900 K": 248}, "gap_of_these_bands_eV": 4.5}, "structure": {"cell": {"a": 5.561, "c": 7.927}, "sites": [["Sr", "4d", 0, 0.5, 0.25], ["Ga", "2a", 0, 0, 0], ["Ta", "2b", 0, 0, 0.5], ["O", "4e", 0, 0, 0.2503], ["O", "8h", 0.2222, 0.2777, 0]], "relaxed_in": "r²SCAN", "starting_structure": "a measured one from the Crystallography Open Database"}, "ground_state": {"method": "r²SCAN", "program": "dft", "energy_above_hull_meV_per_atom": 0, "magnetic_order": "none"}, "notes_on_the_results": {"notes": ["The bands have a gap of 4.50 eV, against a gap of 4.61 eV without spin–orbit coupling.", "Within 0.3 eV of their top, the valence bands have maxima at Γ (one valley, shared by 2 bands), at the zone-boundary point k = (0, 0, 1) (one valley, 0.09 eV lower) and at a point near k = (0, 0, 0.21) (2 valleys, 0.16 eV lower). Here k is in the reciprocal axes of the conventional cell. Valleys with a barrier of under 15 meV between them count as one.", "The highest power factor is sought among the dopings of 10¹⁷ to 10²¹ per cm³ that give the coefficient the carriers' own sign, and leave the Fermi level within 0.5 eV of the gap. At 600 and 900 K it is still rising at one of those limits."], "on_the_method": {"known_error": "In our only tests with gaps over 1 eV in r²SCAN, on three oxides and TiCoSb, whose gaps reach 2.2 eV, it fell short of all 14 measured coefficients, typically by a third."}}, "run_times": {"this_property": ["r²SCAN+SOC single point with band energies, 2 runs (10 atoms, 4×4×4 k-mesh): 13 s (bands at 48 k-points) and 18 s (bands at 165 k-points) on 16 vCPUs (AMD EPYC).", "BoltzTraP2, band interpolation and Boltzmann transport (10 atoms, 12 bands, 189 irreducible k-points): 13 s on 4 vCPUs (Intel Xeon).", "BoltzTraP2, band interpolation and search for valleys (10 atoms, 12 bands, 189 irreducible k-points): 3 s on 4 vCPUs (Intel Xeon).", "Together these used 9.3 vCPU-minutes."]}}